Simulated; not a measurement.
{"formula": "MnSn3(PO4)4", "space_group": "Pm", "property": "electric field gradients and quadrupole couplings", "method": {"name": "r²SCAN+U (U = 1.7 eV on Mn)", "program": "dft", "known_error": "In our tests on 74 crystals, none a known magnet or with a U, 83 quadrupole couplings lay typically 10% from the measured ones, but small ones can be far off, and in four salts with nearly degenerate d orbitals Fe's Mössbauer splittings were mostly 1.6 to 3 times too large."}, "notes": ["The gradients are for atoms at rest. Vzz is the tensor's principal value of largest size. A coupling is the size of eQVzz/h, for the isotope's tabulated quadrupole moment Q (Stone, IAEA, INDC(NDS)-0833, 2021). A site's number counts its element's sites in the structure's order.", "Spin–orbit coupling is left out, which can move the gradients at and beside Sn. In our tests it moved some heavy elements' by next to nothing, and Bi's in Bi₂Se₃ by over half.", "The gradients are those of the magnetic state, whose order, uneven filling of the orbitals or slight distortion can give a site a gradient or an asymmetry that the structure's symmetry forbids. Where it makes a site's atoms differ, the largest is given. An NQR line leaves out the hyperfine field of that order, which would split it.", "The remaining notes are on the crystal's structure and ground state.", "In our tests on oxides of divalent Mn or Ni, the gap in r²SCAN with a U was mostly too narrow, by up to 1.8 eV.", "r²SCAN+U can choose the wrong magnetic order, or give one to a crystal that really has none."], "caution": "Some of these results are doubtful; see the notes after them.", "values": {"sites": {"Mn": {"Vzz_1e21_V_per_m2": -4.69, "asymmetry": 0.78, "Vzz_axis": "towards a neighbouring O", "isotope": "55Mn", "quadrupole_coupling_size_MHz": 37.4, "highest_NQR_line_MHz": 10.3}, "Sn1": {"Vzz_1e21_V_per_m2": 8.03, "asymmetry": 0.09}, "Sn2": {"Vzz_1e21_V_per_m2": 11.1, "asymmetry": 0.83}, "Sn3": {"Vzz_1e21_V_per_m2": -8.72, "asymmetry": 0.41}, "P1": {"Vzz_1e21_V_per_m2": -2.73, "asymmetry": 0.42}, "P2": {"Vzz_1e21_V_per_m2": -4.32, "asymmetry": 0.21}, "P3": {"Vzz_1e21_V_per_m2": -4.43, "asymmetry": 0.14}, "P4": {"Vzz_1e21_V_per_m2": -2.61, "asymmetry": 0.52}, "O1": {"Vzz_1e21_V_per_m2": 13.6, "asymmetry": 0.12, "isotope": "17O", "quadrupole_coupling_size_MHz": 8.45, "highest_NQR_line_MHz": 2.53}, "O2": {"Vzz_1e21_V_per_m2": 8.74, "asymmetry": 0.18, "isotope": "17O", "quadrupole_coupling_size_MHz": 5.41, "highest_NQR_line_MHz": 1.61}, "O3": {"Vzz_1e21_V_per_m2": 11.8, "asymmetry": 0.47, "isotope": "17O", "quadrupole_coupling_size_MHz": 7.33, "highest_NQR_line_MHz": 2.11}, "O4": {"Vzz_1e21_V_per_m2": 10.0, "asymmetry": 0.14, "isotope": "17O", "quadrupole_coupling_size_MHz": 6.21, "highest_NQR_line_MHz": 1.85}, "O5": {"Vzz_1e21_V_per_m2": 8.02, "asymmetry": 0.06, "isotope": "17O", "quadrupole_coupling_size_MHz": 4.96, "highest_NQR_line_MHz": 1.49}, "O6": {"Vzz_1e21_V_per_m2": 10.4, "asymmetry": 0.66, "isotope": "17O", "quadrupole_coupling_size_MHz": 6.44, "highest_NQR_line_MHz": 1.8}, "O7": {"Vzz_1e21_V_per_m2": 7.71, "asymmetry": 0.42, "isotope": "17O", "quadrupole_coupling_size_MHz": 4.77, "highest_NQR_line_MHz": 1.39}, "O8": {"Vzz_1e21_V_per_m2": 12.7, "asymmetry": 0.24, "isotope": "17O", "quadrupole_coupling_size_MHz": 7.88, "highest_NQR_line_MHz": 2.34}, "O9": {"Vzz_1e21_V_per_m2": -9.0, "asymmetry": 0.71, "isotope": "17O", "quadrupole_coupling_size_MHz": 5.57, "highest_NQR_line_MHz": 1.55}, "O10": {"Vzz_1e21_V_per_m2": 11.4, "asymmetry": 0.5, "isotope": "17O", "quadrupole_coupling_size_MHz": 7.05, "highest_NQR_line_MHz": 2.03}, "O11": {"Vzz_1e21_V_per_m2": 8.52, "asymmetry": 0.82, "isotope": "17O", "quadrupole_coupling_size_MHz": 5.27, "highest_NQR_line_MHz": 1.44}, "O12": {"Vzz_1e21_V_per_m2": 10.8, "asymmetry": 0.72, "isotope": "17O", "quadrupole_coupling_size_MHz": 6.66, "highest_NQR_line_MHz": 1.85}}}, "structure": {"cell": {"a": 5.027, "b": 6.075, "c": 10.253, "beta": 89.97}, "sites": [["Mn", "1a", 0.0213, 0, -0.0004], ["Sn", "1a", 0.3587, 0, 0.4864], ["Sn", "1b", 0.5253, 0.5, 0.0615], ["Sn", "1b", 0.8657, 0.5, 0.5604], ["P", "1a", 0.5523, 0, 0.1876], ["P", "1a", 0.7713, 0, 0.6761], ["P", "1b", 0.0967, 0.5, 0.8861], ["P", "1b", 0.3445, 0.5, 0.3522], ["O", "1a", 0.0462, 0, 0.6095], ["O", "1a", 0.2576, 0, 0.1679], ["O", "1a", 0.6222, 0, 0.3351], ["O", "1a", 0.7992, 0, 0.8209], ["O", "1b", 0.1446, 0.5, 0.7433], ["O", "1b", 0.2606, 0.5, 0.208], ["O", "1b", 0.6413, 0.5, 0.3644], ["O", "1b", 0.7955, 0.5, 0.9175], ["O", "2c", 0.24, 0.3037, 0.9573], ["O", "2c", 0.2113, 0.2967, 0.42], ["O", "2c", 0.5975, 0.192, 0.616], ["O", "2c", 0.6952, 0.2004, 0.1195]], "relaxed_in": "r²SCAN+U (U = 1.7 eV on Mn)", "starting_structure": "a calculated one from the Alexandria database"}, "ground_state": {"method": "r²SCAN+U", "program": "dft", "energy_above_hull_meV_per_atom": 100, "magnetic_order": "antiferromagnetic"}, "notes_on_the_results": {"notes": ["By Löwdin's projections, Mn's d orbitals hold 5.18 electrons, and dxy + dx²−y² − (dxz + dyz)/2 − dz² is −0.02, with z along the axis of Vzz. These counts move charge from anions to cations, so they compare only between sites with like neighbours, and to about 0.03 electron. A positive imbalance makes Vzz more positive, but uneven p orbitals, which aren't counted, often outweigh it.", "Where the asymmetry is near 1, Vzz's sign and axis say little."]}, "run_times": {"this_property": ["r²SCAN+U single point with electric field gradients (48 atoms, 60 k-points, spin-polarised): 64 s on 16 vCPUs (AMD EPYC).", "r²SCAN+U single point (48 atoms, 60 k-points, spin-polarised): 71 s on 16 vCPUs (AMD EPYC).", "Together these used 36 vCPU-minutes."]}}